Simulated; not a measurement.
{"formula": "HgInAsSe", "space_group": "R3m", "property": "point defect", "of": {"defect": "La on Hg's site"}, "method": {"name": "HSE06 supercell at one k-point, with the atoms held where r²SCAN+rVV10 left them after a search in PBEsol, and corrected for its size", "program": "VASP 6.6.1, with our DFT code for the band gap and the permittivities, and pydefect 0.10.1 for the correction", "known_error": "Twenty donors' levels were 0.13 eV from measured ones on average, but the eight deeper than 0.1 eV were 0.3 off and the worst 1.2; those tests had no host whose gap r²SCAN closes."}, "notes": ["Charges from +1 to −1 were calculated, in a supercell of 48 atoms whose images lie 11.4 Å apart. There, at one mean-value k-point, away from Γ, VASP relaxed ten defect structures with PBEsol, and then, with r²SCAN+rVV10, the best at each charge that the defect held. A relaxation stops, often at its first step in the second functional, once it is predicted to gain under 4 meV more in the first or 8 meV in the second, and that gain is counted. One that runs out of steps may have up to 50 meV left. The size correction (after Kumagai and Oba) uses a static permittivity of 16.0 to 18.5 by axis, from our DFT code's perturbation theory with r²SCAN. That functional gives this crystal next to no gap, so the permittivity is a rough one, from a coarse k-mesh that avoids the points of high symmetry.", "VASP then ran HSE06 on two of the defect's structures and on the perfect cell, with the atoms held. Those are the states that were stable in r²SCAN or might become so, with any other spin that lay lowest in PBEsol but that neither of the two could hold, and the hybrid hasn't tested any other charge. The valence-band top is the perfect cell's highest level, moved by r²SCAN's step from its k-point to the true top, and the gap of 0.2 eV is HSE06's by our DFT code. Spin–orbit coupling is left out, and may narrow that gap by up to a few tenths of an eV.", "A shallow level's depth isn't the hybrid's own, since the model takes its mass and permittivity from the study in r²SCAN."], "caution": "Some of these results are doubtful; see the notes after them.", "values": {"host_band_gap_eV": 0.2, "stable_charges": [1, 0], "transition_levels": [{"charges": "+1/0", "above_valence_band_eV": 0.2, "below_conduction_band_eV": 0.0, "kind": "shallow donor"}]}, "structure": {"cell": {"a": 4.311, "c": 21.274}, "sites": [["Hg", "3a", 0, 0, 0], ["In", "3a", 0, 0, 0.4926], ["As", "3a", 0, 0, 0.1207], ["Se", "3a", 0, 0, 0.6159]], "relaxed_in": "r²SCAN+rVV10", "starting_structure": "a calculated one, made by putting other elements into a structure from the Materials Project or the Crystallography Open Database and relaxing it with the learned potential PET-OMat"}, "ground_state": {"method": "r²SCAN+rVV10", "program": "our DFT code", "energy_above_hull_meV_per_atom": 24, "magnetic_order": "none"}, "notes_on_the_results": {"notes": ["As the Fermi level rises through the gap, the defect's charge goes from +1 to 0. (+1/0) is shallow: no deeper state of its electron was found, and a hydrogen-like model with a calculated band mass of 0.064 free-electron masses binds it by under 0.01 eV. No negative state was found to be stable in the gap.", "Counting from the valence-band top, the study from r²SCAN+rVV10's energies, in the same gap, has (+1/0) shallow, under 0.01 eV from the conduction-band bottom by a hydrogen-like model.", "At a charge of +1, it has 3 Se at 2.87 Å and 1 As at 2.90 Å, where Hg had 1 As at 2.57 Å and 3 Se at 2.71 Å, and lies 0.3 Å off the site.", "In HSE06 some of the charge is in a band at a charge of 0, so that state is left out.", "Where La has a partly filled d or f shell, its levels are less sure, since its structures and spins come from semilocal functionals, and a hybrid too can misplace such a shell. At a charge of −1 the extra electrons spread widely from each of the search's usual starting structures that settled in PBEsol, whose conduction band lies too low. So four distorted starting structures were relaxed again at a k-point where that band lies 0.40 eV higher. The lowest structure that kept those electrons localised gave no such state back at the usual k-point, with its atoms held. A DX centre isn't ruled out.", "These further numbers aren't settled. A state at a charge of 0 isn't counted, since some of the charge is in a band. If it is counted, then by HSE06's own states, at +1 and 0, (+1/0) lies 1.18 eV inside the conduction band. The energy of so spread an electron depends on the cell. At its one k-point, the perfect crystal's lowest empty level lies 1.35 eV above the conduction-band bottom, and the electron gains up to 0.10 eV by exchange with itself.", "With so narrow a gap in r²SCAN the bands are far from parabolic, so the band mass is rough, and so is a shallow level's depth. Only the nearest neighbours are listed, so longer bonds may be left out.", "In r²SCAN+rVV10 the crystal's bands meet or nearly do, so its step to the valence-band top is rough.", "The remaining notes are on the crystal's structure and ground state.", "The ground state's bands, in r²SCAN+rVV10, touch or overlap only slightly, and that functional can close a real gap."]}, "run_times": {"this_property": ["Our DFT code, r²SCAN single point, 2 runs (4 atoms): 4 s (108 k-points) and 31 s (2,048 k-points) on 4 vCPUs (AMD EPYC).", "Our DFT code, r²SCAN single point with band energies, 2 runs (4 atoms, 500 k-points): 13 s (bands at 3 k-points) and 22 s (bands at 213 k-points) on 4 vCPUs (AMD EPYC).", "Our DFT code, r²SCAN single point with band energies (4 atoms, 500 k-points, bands at 663 k-points): 14 s on 16 vCPUs (AMD EPYC).", "Our DFT code, HSE06 single point (4 atoms, 196 k-points): 37 s on 16 vCPUs (AMD EPYC).", "Our DFT code, HSE06 single point with band energies, 2 runs (4 atoms, 196 k-points, bands at 3 k-points): 47 to 57 s each on 16 vCPUs (AMD EPYC).", "Our DFT code, r²SCAN single point with band energies (4 atoms, 196 k-points, bands at 4 k-points): 4 s on 4 vCPUs (AMD EPYC).", "Our DFT code, r²SCAN DFPT permittivity and Born charges with their ground state (4 atoms, 64 k-points): 82 s on 4 vCPUs (AMD EPYC).", "Our DFT code, r²SCAN DFPT Γ-point phonons with their ground state (4 atoms, 64 k-points): 3.2 min on 4 vCPUs (AMD EPYC).", "pydefect, finite-size charge corrections, 11 runs: 2 to 3 s each on 4 vCPUs (AMD EPYC), summing to 26 s.", "Its runs, timed or not, include those on the perfect crystal, and the semilocal search for the defect's structures."]}}